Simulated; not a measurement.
{"step": "Si3H8* → SiH3SiH2SiH2* + H*", "covered_by": "Cl*, 10 in the cell, or 8.0 a nm²", "face": "tetragonal WSi₂(112)", "about": "Part of a network of reactions for the thermal atomic layer deposition of WSi2 on itself. The slab was cut from the crystal at rev-vdW-DF2's lattice (a = 3.226, c = 7.858 Å), and is 8.4 Å thick, with its lowest 57% of atoms held and Si outermost. In rev-vdW-DF2 it had the lowest surface energy of 19 endings of 9 low-index faces that aren't polar, each in its smallest cell, at chemical potentials midway between those of the film's equilibria with its two neighbouring solids. In rev-vdW-DF2's tests of this slab with Cl, CO and an adatom, a finer k-mesh than the energies' moved an energy of adsorption by up to 0.005 eV (0.3%), a wider cell (where the site was the same) by 0.04 eV (2.4%), and more held layers by 0.09 eV (5.5%), where the percentages are of those energies' mean size. Its outer atoms shift off their symmetric places, in patterns that lie within 0.02 eV a cell of one another. The film is taken to be this form of the crystal, though it may grow in another, or be amorphous.", "method": "Plane-wave PAW DFT in our DFT code. rev-vdW-DF2 made the structures and vibrations, from starts that learned potentials proposed, and r²SCAN+rVV10, optB88-vdW and RPBE are single points on those structures. optB88-vdW is close kin to rev-vdW-DF2, so their agreement shows little. RPBE has no dispersion, so it binds large fragments too weakly, to the slab and to each other. A star marks what is adsorbed. Energies are electronic, with no zero-point energy unless they say so. PET-MAD ran with D3 dispersion. The slab is W24Si60, with its lowest 48 atoms held, in a cell of 1.24 nm² by 27.5 Å, with a dipole correction. Its k-mesh is 2×2 shifted for structures and 3×3 for energies, which are extrapolated from a Gaussian smearing of 0.2 eV. Each energy had a search for lower electronic states. rev-vdW-DF2's also tested for a magnet, and the other methods have spin only where it found one. In a bond or a structure the slab's atoms are marked (s) and the layer's (l), and z is from the slab's highest atom under the layer alone. Atoms count as bonded within 1.22 times the sum of their covalent radii plus 0.1 Å, and hollows of different stacking aren't told apart. Wavenumbers are with the slab held still, so by the reduced mass the stretch of a bond to one of its atoms is too low, by up to about half where that atom is much the lighter. The layer is held still too, so the stretch of a heavy atom's bond to one of its light atoms can be several times too low. The layer's copies are spectators, and whatever the equation names is added to them. Every structure has that same count, which stay whole on the slab but are arranged anew, and its energy is taken against the layer alone, as its own search arranged it, which needn't be the lowest way. What is added can squeeze the spectators into the rest of a small cell, which can cost more than on a wide face at this coverage. Only a metal atom that is added, bare or in a complex, may bond to spectators, and not if one of its ligands is their like. Any other bond to one counts as another species, and so as another step. Whether such a layer would form, or last at a process's temperature, isn't tested here. Each reactant and product is at its lowest found, in a cell of its own with the whole layer. But Si3H8* was sought by landing the free molecule, so a lower form may lie behind a barrier. A path may pass through such a form, and the values still count from the given one.", "the_layer_alone_in_rev-vdW-DF2": {"copies_by_their_bonds": {"Cl to 1 Si": 9, "Cl to 1 Si and 1 W": 1}, "it_rebuilds_the_face": "It moves atoms of the slab by up to about 1.8 Å."}, "search": "The learned potential PET-MAD began 18 scans and 40 guesses with the bonds half made, tried tops in 112 further arrangements of the spectators, and refined the lowest. DFT tried 2 of its lowest paths, and a lower one may exist. Moves between sites, of the spectators too, are taken to be faster than the step.", "known_errors": ["Against 15 barriers of small molecules on Ru, Rh, Ir and NiAl, derived from measurements (three are those of functionals that match molecular beams, one of them RPBE), the mean absolute error was 0.41 eV (46% of the mean size) in rev-vdW-DF2, 0.50 (55%) in r²SCAN+rVV10, 0.35 (39%) in optB88-vdW and 0.16 (18%) in RPBE. On average rev-vdW-DF2 put the 7 from the gas 0.56 eV (77%) too low, the 5 splittings on the surface 0.29 eV (31%) too low and the 3 recombinations 0.28 eV (22%) too high. In rev-vdW-DF2, 29 differences between them of over 0.2 eV (0.87 on average) were 58% off, and 86% had the right sign. So rev-vdW-DF2 missed our pass mark (0.2 eV and 25%, with differences under 50% off and 85% right in sign). RPBE met it. Trends between faces are barely tested. No measured case had a halogen, a precursor or a large ligand, or was on Mo or a silicide.", "That check is of clean faces. Among spectators only two values were checked, water's binding among O on Ru and CO's barrier to burning among O on Rh (with 0.44 of a layer, against the measured 0.5), and the mean absolute error was 0.18 eV (20% of the mean size) in rev-vdW-DF2, 0.33 (37%) in r²SCAN+rVV10, 0.18 (21%) in optB88-vdW and 0.27 (30%) in RPBE. These are too few for a pass.", "A lower arrangement may exist. A fragment that is no step's reactant has seldom had such a start.", "Of 161 random states and tops on covered faces, a search twice as long from another seed found one lower by over 0.1 eV for 29 (18%), by 1.12 eV at most, and only a higher one for 25. It found one for 1 of the 2 that had none.", "In 14 random cases with no spin in the narrower cells, VASP's r²SCAN+rVV10 gave the saddles' heights over their two ends within 0.008 eV of this program's on average (1.0% of their mean size), and 0.04 eV at worst."], "outcome": "The top is a saddle that was converged on DFT's forces, with a negative curvature along its mode. DFT relaxations from its two sides gave the structures before and after it. Those could stop at 0.05 eV/Å, so either may be a shelf and no true minimum.", "top_above_the_reactants_eV": {"covered": {"r²SCAN+rVV10": 0.82, "optB88-vdW": 0.96, "RPBE": 1.51}, "clean": {"rev-vdW-DF2": 0.26, "r²SCAN+rVV10": 0.27, "optB88-vdW": 0.35, "RPBE": 0.42}}, "top_above_the_free_molecule_eV": {"covered": {"r²SCAN+rVV10": 0.34, "optB88-vdW": 0.31, "RPBE": 1.86, "signs": "agree"}, "clean": {"rev-vdW-DF2": -0.28, "r²SCAN+rVV10": -0.25, "optB88-vdW": -0.28, "RPBE": 0.7}}, "top_above_the_products_eV": {"covered": {"r²SCAN+rVV10": 0.17, "optB88-vdW": 0.27, "RPBE": 0.47}, "clean": {"rev-vdW-DF2": 1.52, "r²SCAN+rVV10": 1.72, "optB88-vdW": 1.59, "RPBE": 1.65}}, "reaction_energy_eV": {"covered": {"r²SCAN+rVV10": 0.66, "optB88-vdW": 0.69, "RPBE": 1.03, "signs": "agree"}, "clean": {"rev-vdW-DF2": -1.26, "r²SCAN+rVV10": -1.45, "optB88-vdW": -1.23, "RPBE": -1.23}}, "rise_of_the_top_from_the_clean_face_eV": {"optB88-vdW": 0.6, "RPBE": 1.16, "signs": "agree"}, "rates": {"about": "By transition-state theory, at kT/h over the highest in free energy of the top and the two sides, with no tunnelling, diffusion or count of equivalent paths. Where two fragments meet, a constant is per site, and is to be multiplied by both coverages. The adsorbate's atoms vibrate harmonically on a rigid slab, with imaginary modes and those under 50 cm⁻¹ raised to that, which understates the entropy of what is loosely bound. They leave out the layer's own vibrations and the entropy of its arrangements.", "°C": [200, 300, 400], "forward": {"rev-vdW-DF2_zero_point_change_to_the_top_eV": -0.02, "rev-vdW-DF2_prefactor_over_the_top_at_300_°C_per_s": "4.6e+10", "log10_rate_constant_per_s": {"rev-vdW-DF2": [3.4, 4.6, 5.5], "r²SCAN+rVV10": [2.2, 3.6, 4.6], "optB88-vdW": [0.7, 2.4, 3.6], "RPBE": [-5.1, -2.4, -0.5], "range": [8.5, 7.0, 6.0], "range_without_RPBE": [2.7, 2.2, 1.9]}}, "backward": {"rev-vdW-DF2_zero_point_change_to_the_top_eV": -0.01, "rev-vdW-DF2_prefactor_over_the_top_at_300_°C_per_s": "9.7e+11", "log10_rate_constant_per_s": {"rev-vdW-DF2": [10.8, 11.0, 11.1], "r²SCAN+rVV10": [10.4, 10.7, 10.8], "optB88-vdW": [9.3, 9.8, 10.1], "RPBE": [7.1, 7.9, 8.5], "range": [3.7, 3.1, 2.6], "range_without_RPBE": [1.5, 1.2, 1.0]}}, "from_the_gas": {"about": "Of an ideal gas that is trapped at every collision, and then either leaves or takes this step, on 15 sites a nm². It assumes a free way to where the path begins, which may be a ready hole in the layer, so the real chance may be orders of magnitude lower.", "collisions_per_site_and_s_at_10_Pa": [8400.0, 7600.0, 7000.0], "log10_chance_per_collision_if_the_way_in_is_free": {"rev-vdW-DF2": [-8.6, -8.1, -7.7], "r²SCAN+rVV10": [-9.8, -9.1, -8.5], "optB88-vdW": [-9.5, -8.8, -8.3], "RPBE": [-25.9, -22.4, -19.9], "range": [17.3, 14.3, 12.2], "range_without_RPBE": [1.2, 1.0, 0.8]}}}, "in_rev-vdW-DF2": {"apart": {"Si3H8*": "it lies clear of the slab", "H*": "H to 1 Si", "SiH3SiH2SiH2*": "Si to 1 Si"}, "along_the_path": {"before": {"eV_against_the_top_on_the_structures_mesh": -0.09, "parting_Si8–H10_Å": 1.62, "bonded": "H to 1 W"}, "top": {"eV_against_the_top_on_the_structures_mesh": 0.0, "parting_Si8–H10_Å": 1.79, "bonded": "Si to 1 Si and 1 W; H to 1 W; H to 1 Si"}, "after": {"eV_against_the_top_on_the_structures_mesh": -0.15, "parting_Si8–H10_Å": 2.6, "bonded": "Si to 2 Si and 1 W; H to 1 Si and 1 W; H to 1 Si"}}, "at_the_top": {"bonds_to_the_slab_Å": {"Si8–Si(s)": [2.73], "Si8–W(s)": [2.84], "H10–W(s)": [1.81], "H11–Si(s)": [1.9]}, "own_bonds_Å": {"Si1–H2": 1.49, "Si1–H3": 1.49, "Si1–H4": 1.49, "Si1–Si5": 2.35, "Si5–H6": 1.5, "Si5–H7": 1.49, "Si5–Si8": 2.37, "Si8–H9": 1.5, "Si8–H10": 1.79, "Si8–H11": 1.56}, "bader_charge_e": -0.01, "bader_charges_e": {"Si1": 2.0, "Si5": 1.43, "Si8": 1.42}, "work_function_eV": {"the_layer_alone": 5.82, "with_it": 5.35}, "wavenumbers_cm-1": "56i 47 71 87 104 131 196 200 360 377 426 481 505 570 594 642 660 692 744 815 838 890 898 914 915 1569 1756 2000 2129 2148 2158 2166 2177", "to_the_nearest_spectators_Å": ["H11–Cl(l) 2.87", "Si8–Cl(l) 2.97", "Si8–Cl(l) 3.13"], "structure_Å": "Si1 0.00 0.00 3.69; H2 0.83 -1.08 3.09; H3 0.27 0.06 5.16; H4 -1.44 -0.30 3.46; Si5 0.66 2.05 2.73; H6 2.04 2.36 3.20; H7 -0.25 3.18 3.04; Si8 0.84 1.62 0.40; H9 0.40 0.20 0.16; H10 0.09 3.07 -0.34; H11 2.39 1.57 0.26; W(s) 0.25 2.79 -2.12; Si(s) 2.68 1.97 -1.57; Cl(l) 5.13 1.35 1.07; Cl(l) -2.07 1.59 1.02; Cl(l) 1.99 4.46 1.07"}}, "notes": ["The two faces' tops are bound in unlike ways, so their difference includes a change of path.", "In RPBE the reactant lies above the free molecule at this structure, so barriers and rates from that state mean little there."], "doubts": ["The barrier to getting through the layer from the gas has no estimate here, and may be what limits this step."], "notes_on_the_results": {"doubts": ["Si3H8*, with the layer, moves an atom of the slab by about 1.75 Å, so it doesn't simply lie on the face as that was cut.", "H*, with the layer, moves an atom of the slab by about 1.74 Å, so it doesn't simply lie on the face as that was cut.", "SiH3SiH2SiH2*, with the layer, moves an atom of the slab by about 1.81 Å, so it doesn't simply lie on the face as that was cut.", "The top, with the layer, moves an atom of the slab by about 1.7 Å, so it doesn't simply lie on the face as that was cut."]}, "run_times": ["a search for a fragment's layers with the learned potential PET-MAD (102 atoms): 2,910 s on 16 vCPUs (AMD EPYC).", "anneals by molecular dynamics, and relaxations with a learned potential, and not DFT (94 atoms): 142 s on one shared H100.", "relaxations with a learned potential, and not DFT (94 atoms): 2 s on one shared H100.", "rev-vdW-DF2 relaxation of a slab in our DFT code, 5 runs (94 atoms): 66 to 220 s each on 16 vCPUs (AMD EPYC, Intel Xeon).", "rev-vdW-DF2 single point on a slab in our DFT code, with a search for lower electronic states, 4 runs (94 to 105 atoms): 36 to 369 s each on 16 vCPUs (AMD EPYC, Intel Xeon).", "a search for a fragment's poses with the learned potential PET-MAD (95 atoms): 637 s on 16 vCPUs (AMD EPYC).", "a search for a step's saddles with the learned potential PET-MAD, 2 runs (95 to 105 atoms): 1,404 to 4,043 s each on 16 vCPUs (AMD EPYC, Intel Xeon).", "a search for a fragment's poses among spectators with the learned potential PET-MAD (105 atoms): 1,178 s on 16 vCPUs (Intel Xeon).", "rev-vdW-DF2 search for a saddle and its ends in our DFT code, with the learned potential PET-MAD choosing the steps (105 atoms): 714 s on 16 vCPUs (Intel Xeon).", "r²SCAN+rVV10 single point on a slab in our DFT code, with a search for lower electronic states, 2 runs (94 to 105 atoms): 123 to 137 s each on 16 vCPUs (AMD EPYC).", "optB88-vdW single point on a slab in our DFT code, with a search for lower electronic states, 2 runs (94 to 105 atoms): 36 to 39 s each on 16 vCPUs (AMD EPYC).", "RPBE single point on a slab in our DFT code, with a search for lower electronic states, 2 runs (94 to 105 atoms): 29 to 33 s each on 16 vCPUs (AMD EPYC).", "rev-vdW-DF2 force constants of an adsorbate by finite differences in our DFT code, 2 runs (105 atoms): 380 to 627 s each on 16 vCPUs (AMD EPYC)."]}